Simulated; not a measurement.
{"formula": "YAgSe2", "space_group": "P2_12_12_1", "property": "quasiparticle band gap", "method": {"name": "G₀W₀ from r²SCAN with the DFT code's correction for the incomplete basis, without phonons or spin–orbit coupling, but for the values that name the coupling", "program": "The DFT code, with the basis correction from", "known_error": "In our tests on 29 compounds of Ag, G₀W₀ from r²SCAN with the basis correction and the self-energy's diagonal alone missed 16 measured band gaps by 0.2 eV on average (by 7% in the median) and by 0.4 at worst, and was too wide in 4 and too narrow in 12. It lay from 0.27 eV below to 0.70 eV above the 13 measured optical gaps, which excitons can lower, and differed from them by 9% in the median. Spin–orbit coupling was included in those tests."}, "notes": ["For the gap with spin–orbit coupling, each band edge is moved as the coupling moves it in r²SCAN.", "Excitons absorb light below this gap: by some tens of meV in a covalent semiconductor, by up to several tenths of an eV in an oxide, and by 1 to 4 eV where molecular ions or separate groups, such as NO₂⁻ or VO₄³⁻, hold them.", "The remaining notes are on the crystal's structure and ground state.", "A real form can lie above another if it is made at high pressure or temperature. DFT can also misrank two forms, as r²SCAN puts rutile above anatase, and hcp Co above bcc."], "structure": {"cell": {"a": 4.243, "b": 6.821, "c": 13.787}, "sites": [["Ag", "4a", 0.005, 0.2051, 0.3743], ["Y", "4a", 0.2302, 0.7055, 0.3725], ["Se", "4a", 0.2305, 0.5905, 0.7262], ["Se", "4a", 0.2349, 0.991, 0.5258]], "relaxed_in": "r²SCAN", "starting_structure": "a calculated one from the Materials Project"}, "values": {"band_gap_eV": 2.48, "gap_type": "direct", "valence_top_at": "Γ", "conduction_bottom_at": "Γ", "least_direct_gap_eV": 2.48, "numerical_error_eV": 0.25, "quasiparticle_weight_at_valence_top": 0.77, "quasiparticle_weight_at_conduction_bottom": 0.79, "gap_between_the_same_states_in_r²SCAN_eV": 1.6, "gap_between_the_same_states_with_bare_exchange_eV": 8.3, "band_gap_with_spin_orbit_eV": 2.47, "least_direct_gap_with_spin_orbit_eV": 2.47}, "ground_state": {"method": "r²SCAN", "program": "dft", "energy_above_hull_meV_per_atom": 10, "band_gap_eV": 1.57, "magnetic_order": "none"}, "notes_on_the_results": {"notes": ["On 18 k-points, with the screening and the empty bands cut off at 100 eV, G₀W₀'s gap is an unconverged 2.09 eV between the final edge states. Extrapolating the mesh, from 6 and 18 points, changes that by +0.03 eV. The DFT code's own correction for the incomplete basis, taken from two further runs on that finer mesh, one without it and one with it and with the program's own choice of bands and screening cutoff, changes it by +0.36 eV. The numerical error is about ±0.25 eV, mostly from the basis. The basis's share of that error isn't measured for this crystal, but is taken as 40% of the correction, and at least 0.25 eV.", "The compact d levels of Ag converge very slowly with the basis in GW, so where they form a band edge, the gap rests on the DFT code's correction for that basis, and may be off by a few tenths of an eV.", "Spin–orbit coupling changes r²SCAN's gap by under 0.02 eV.", "As is usual, this G₀W₀ takes only the self-energy's diagonal, and linearises the quasiparticle equation. The weights Z are from the runs without the basis correction.", "The DFT code gives the quasiparticle levels and their correction for the basis, and our own scripts extrapolate them in k-points and interpolate them onto a denser mesh of k-points.", "The remaining notes are on the crystal's structure and ground state.", "The crystal lies 10 meV per atom above another structure of this formula, one built by analogy with a form of YAgTe₂, in space group P-42_1m."]}, "run_times": {"this_property": ["G₀W₀@r²SCAN quasiparticle energies with their ground state (16 atoms, 6 k-points, 1,030 bands, 100 eV screening cutoff): 91 s on 4 vCPUs (AMD EPYC).", "G₀W₀@r²SCAN quasiparticle energies with their ground state (16 atoms, 18 k-points, 1,030 bands, 100 eV screening cutoff): 55 s on 16 vCPUs (AMD EPYC).", "r²SCAN single point with band energies, 2 runs (16 atoms, 24 k-points): 18 s (bands at 1 k-point) and 19 s (bands at 7 k-points) on 4 vCPUs (AMD EPYC).", "G₀W₀@r²SCAN quasiparticle energies without the basis correction, with their ground state (16 atoms, 18 k-points, 1,030 bands, 100 eV screening cutoff): 9.1 min on 4 vCPUs (Intel Xeon).", "G₀W₀@r²SCAN quasiparticle energies with the basis correction, with their ground state (16 atoms, 18 k-points, 650 bands, 100 eV screening cutoff): 9.5 min on 4 vCPUs (Intel Xeon).", "r²SCAN+SOC single point with band energies (16 atoms, 24 k-points, with a search for the band edges over many further k-points): 59 s on 16 vCPUs (AMD EPYC).", "Together these used 1.9 vCPU-hours."]}}